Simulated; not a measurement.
{"formula": "GeSiO4", "space_group": "P3_121", "property": "piezoelectric response", "method": {"name": "r²SCAN, from the Berry phases and stresses of strained cells, the Born charges and the vibrations at Γ, at 0 K", "program": "dft", "known_error": "In our tests of r²SCAN on three crystals like wurtzite, d₃₃ was 2 to 20% from the measured one, and a soft crystal's coefficients, or those whose electrons' and atoms' parts largely cancel, can be much further off."}, "notes": ["The coefficients are the independent ones of one domain, in Voigt's notation, with x along a and y in the plane of a and b. e is for a held strain, and d for a free crystal.", "The remaining notes are on the crystal's structure and ground state.", "The gap in r²SCAN is typically 20 to 30% too narrow, by our tests."], "structure": {"cell": {"a": 4.95, "c": 11.063}, "sites": [["Ge", "3a", 0.4577, 0, "1/3"], ["Si", "3b", 0.4588, 0, "5/6"], ["O", "6c", 0.1063, 0.7015, 0.2791], ["O", "6c", 0.1254, 0.7195, 0.7867]], "relaxed_in": "r²SCAN", "starting_structure": "an ordered model of a disordered alloy, made by putting other elements into a structure from the Materials Project or the Crystallography Open Database and relaxing it with the learned potential PET-OMat"}, "values": {"largest_longitudinal_e_C_per_m2": 0.22, "largest_longitudinal_d_pC_per_N": 4.0, "largest_shear_d_pC_per_N": 8.1, "size_of_hydrostatic_d_pC_per_N": 0.0, "largest_longitudinal_g_mV_m_per_N": 85.3, "largest_thickness_coupling_k2_percent": 1.5, "largest_shear_thickness_coupling_k2_percent": 4.1, "largest_clamped_film_e31f_C_per_m2": 0.32, "largest_harvesting_figure_GPa": 2.3, "e_C_per_m2": {"e11": 0.22, "e14": 0.12}, "d_pC_per_N": {"d11": 4.0, "d14": 1.4}, "elastic_constants_GPa": {"C11": 73.3, "C12": 20.6, "C13": 22.6, "C33": 112, "C44": 46.9, "C14": 6.6}}, "ground_state": {"method": "r²SCAN", "program": "dft", "energy_above_hull_meV_per_atom": 41, "magnetic_order": "none"}, "notes_on_the_results": {"notes": ["The longitudinal e is largest in size along a, at +0.22 C/m². Of that, −0.18 comes from the electrons with the atoms held, and +0.40 from the atoms' shifts, to which the vibration at 976 cm⁻¹ (75% O and 24% Si, by kinetic energy) gives +0.27.", "A plate's most nearly longitudinal thickness vibration has a coupling k² of up to 1.5%, with the plate's normal along a. Along it, the static permittivity with the cell held is 5.1, and the stiffness against stretching is 73 GPa. A shear thickness vibration's k² is up to 4.1%, with the normal along (x, y, z) = (0.00, 0.99, 0.10). Its motion is along (x, y, z) = (1.00, 0.00, 0.00), with an e of 0.23 C/m² in size and a stiffness at zero field of 27.9 GPa. The static permittivity along that normal is 5.1.", "In a film that its substrate holds in the plane, the transverse coefficient e₃₁,f, which is the charge on its faces for a stretch in the plane, is up to 0.32 C/m² in size, with the film's normal along a. With that normal, e₃₁,f is −0.32 C/m² for a stretch along (x, y, z) = (0.00, 0.93, −0.36), against −0.03 for one across that. Of the −0.32, +0.26 comes from the electrons with the atoms held, and −0.58 from the atoms' shifts, to which the vibration at 976 cm⁻¹ (75% O and 24% Si, by kinetic energy) gives −0.49. The harvesting figure e₃₁,f²/ε is up to 2.3 GPa, with the normal along a, where the film's relative permittivity is 5.2.", "In size, the largest longitudinal d is 4.0 pC/N, along a. The largest voltage coefficient g of a plate with electrodes on its faces, which is d over the free crystal's permittivity, both along its normal, is 85.3 mV m/N, along a. The largest shear coefficient of any cut is 8.1 pC/N in size, with the field along (x, y, z) = (0.00, 1.00, 0.08), and the shear in a plane that contains the field. The crystal isn't polar, so an equal pressure on all sides gives no polarisation."]}, "run_times": {"this_property": ["r²SCAN DFPT Γ-point phonons, permittivity and Born charges with their ground state (18 atoms, 50 k-points, 50-point k-mesh for the density and further k-points of its own for the field's response): 34 s on 16 vCPUs (AMD EPYC).", "r²SCAN single point with Berry-phase polarisation, 5 runs (18 atoms, 75 k-points): 30 to 48 s each on 4 vCPUs (AMD EPYC), summing to 3.6 min.", "Together these used 23 vCPU-minutes."]}}